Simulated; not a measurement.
{"formula": "TaVRuAl", "space_group": "F-43m", "property": "optical response and colour of a metal", "method": {"name": "r²SCAN", "program": "dft", "known_error": "In our tests on 21 metals, its reflectance near 633 nm missed the measured one by 4 percentage points in the median, but by 19 to 28 in copper, TiN and AuAl₂, and in an earlier test by 38 in VN."}, "notes": ["The spectrum is that of independent particles, without local fields or spin–orbit coupling. The free electrons' damping isn't calculated, but taken as 0.1 eV. The transitions between bands are smeared by 0.1 eV, and their lifetimes, which would smooth peaks and dips, are left out.", "A reflectance is a flat surface's at normal incidence, and the colour is that of its mirror reflection in daylight. They and ε are means over polarisations. The film is free-standing and has that mean ε, and the sunlight is AM1.5G. The sphere is far smaller than the wavelength, and a value for a range is a mean over photon energy. The dip is the lowest clear local minimum from 390 to 750 nm, and its place is only rough.", "These are the figures of the magnetic order that is given, and can change much with that order. The plasma energy and colour can be far off if the moments are false.", "The remaining notes are on the crystal's structure and ground state.", "r²SCAN can give a metal moments that are too large, or that the real one lacks, and can choose the wrong order."], "caution": "Some of these results are doubtful; see the notes after them.", "values": {"unscreened_plasma_energy_of_free_electrons_eV": null, "lowest_plasmon_eV": null, "interband_onset_eV": 1.25, "reflectance_percent": {"450 nm": 56, "550 nm": 53, "633 nm": 54, "650 nm": 56}, "permittivity_at_633_nm": {"ε1": 23, "ε2": 27}, "dip_in_reflectance": {"wavelength_nm": 520, "reflectance_percent": 52}, "interband_ε2": {"0.5 eV": 0.0, "0.75 eV": 0.0, "1 eV": 0.11, "1.25 eV": 0.96, "1.5 eV": 11, "2 eV": 26, "3 eV": 29, "5 eV": 12}, "colour_CIELAB": {"L*": 78, "a*": 2, "b*": -2, "C*": 3}, "sunlight_absorbed_by_an_opaque_piece_percent": 48, "daylight_through_a_10_nm_film_percent": 15, "absorption_of_a_small_sphere_in_water_um2_per_um3": {"400 to 700 nm": 5.7, "700 to 1350 nm": 0.57}, "mean_interband_ε2_from_800_to_2500_nm": 1.9}, "structure": {"cell": {"a": 6.216}, "sites": [["Ta", "4a", 0, 0, 0], ["V", "4c", 0.25, 0.25, 0.25], ["Ru", "4d", 0.75, 0.75, 0.75], ["Al", "4b", 0.5, 0.5, 0.5]], "relaxed_in": "r²SCAN", "starting_structure": "a calculated one from the Alexandria database"}, "ground_state": {"method": "r²SCAN", "program": "dft", "energy_above_hull_meV_per_atom": 16, "magnetic_order": "ferromagnetic"}, "notes_on_the_results": {"notes": ["In this method it is a semimetal, whose few free carriers depend on how the Fermi level is smeared. Their plasma energy comes out about 0.5 eV, which is too rough to count as a value, and the plasmon gets none either.", "Up to 8 eV, the mean ε₂ of the transitions between bands has local peaks of 30 at 1.9 eV and 35 at 3.4 eV. It first reaches 1 at 1.25 eV.", "The absorption of a small sphere of it in water has no strong, clear peak between 0.5 and 5 eV, but rises to 45 μm² per μm³ by 5 eV. The sphere's plasmon needs ε₁ near −3.5 and a small ε₂."]}, "run_times": {"this_property": ["r²SCAN single point with independent-particle optics (4 atoms, 15×15×15 k-mesh, 59 bands, k·p interpolation between the k-points, spin-polarised): 38 s on 4 vCPUs (AMD EPYC)."]}}